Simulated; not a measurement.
{"formula": "Mg2HgTe3", "space_group": "Cc", "property": "point defect", "of": {"defect": "Li on Mg's site", "site": ["Mg", "4a", 0.0044, 0.2496, 0.5006]}, "method": {"name": "r²SCAN+rVV10 supercell at one k-point, searched from several starting structures in PBEsol, corrected for its size, and set against HSE06's band edges", "program": "VASP 6.6.1, with our DFT code for the band edges and the permittivity, and pydefect 0.10.1 for the correction", "known_error": "Twenty-four acceptors' levels were 0.26 eV from measured ones on average, and mostly too deep; formation energies were 0.5 eV off for Schottky and Frenkel pairs, nearly all in halides, and a like calculation of neutral oxygen vacancies was 0.8 eV off."}, "notes": ["This Li has no valence electron left to give once the defect's charge is −1, so at +1 the further holes are on the host's atoms. Only the nearest neighbours are listed, so longer bonds may be left out.", "The remaining notes are on the crystal's structure and ground state.", "The gap in r²SCAN+rVV10 is typically 20 to 30% too narrow, by our tests.", "With spin–orbit coupling a gap in r²SCAN+rVV10 is usually too narrow, so it needn't be nearer the real one than the gap without."], "caution": "Some of these results are doubtful; see the notes after them.", "structure": {"cell": {"a": 7.917, "b": 13.709, "c": 7.936, "beta": 109.59}, "sites": [["Mg", "4a", 0, 0.0827, 0], ["Mg", "4a", 0.0044, 0.2496, 0.5006], ["Hg", "4a", 0.0025, 0.4159, 0.9991], ["Te", "4a", 0.3739, 0.0854, 0.1207], ["Te", "4a", 0.3771, 0.253, 0.6286], ["Te", "4a", 0.3832, 0.4161, 0.128]], "relaxed_in": "r²SCAN+rVV10", "starting_structure": "a calculated one from the Alexandria database"}, "values": {"host_band_gap_eV": 2.08, "stable_charges": [1, -1], "further_charges_may_be_stable": true, "transition_levels": [{"charges": "+1/-1", "above_valence_band_eV": 0.14, "below_conduction_band_eV": 1.94}], "formation_energy_with_fermi_level_at_valence_band_top_eV": {"+1": 1.01, "-1": 1.29}, "formation_energy_with_fermi_level_in_mid_gap_eV": 0.25, "growth_for_these_energies": {"favours_the_defect": "most", "chemical_potentials_from_elements_at_0_K_eV": {"Li": -1.72, "Mg": -1.97}, "in_equilibrium_with": ["the phases into which the crystal would decompose, in its place", "solid MgTe from the Materials Project", "solid Li₂Te from the Materials Project", "solid MgTe₂ from the Materials Project"]}}, "ground_state": {"method": "r²SCAN+rVV10", "program": "our DFT code", "energy_above_hull_meV_per_atom": 12, "magnetic_order": "none"}, "notes_on_the_results": {"notes": ["Charges from +1 to −1 were calculated, in a supercell of 48 atoms whose images lie 12.1 Å apart. There, at one mean-value k-point, away from Γ, VASP relaxed ten defect structures with PBEsol, and then, with r²SCAN+rVV10, the best at each charge that the defect held. A relaxation stops, often at its first step in the second functional, once it is predicted to gain under 4 meV more in the first or 8 meV in the second, and that gain is counted. One that runs out of steps may have up to 50 meV left. The size correction (after Kumagai and Oba) uses a static permittivity of 10.3 to 11.1 by axis. Of two sites it is on the one that is lowest at a charge of −1, by 0.00 eV in PBEsol. Its other charges were started only there, and on another site its levels may differ.", "Aligned by the mean electrostatic potential, HSE06's valence-band top lies 0.25 eV below r²SCAN+rVV10's, and its conduction-band bottom 0.12 eV above r²SCAN+rVV10's, whose gap is 1.71 eV with the supercell's settings. These values leave out spin–orbit coupling, which narrows the ground state's gap by 0.24 eV. Unless it is said below, a deep level stays put while those edges move, so its depth changes by that edge's shift.", "The level (+1/−1) takes more than one electron at once, but there the charge 0 lies 0.06 eV higher by a hydrogen-like estimate, so near that a negative U isn't shown.", "At a charge of −1, it has 4 Te at 2.70 Å, where Mg had 4 Te at 2.78 Å. At a charge of +1, it has 4 Te at 2.60 to 2.79 Å, where Mg had 4 Te at 2.78 Å, and lies 0.6 Å off the site, and 2 Te atoms have moved 0.8 to 0.9 Å off their sites, and two Te have formed a bond of 2.85 Å.", "These energies put the crystal 12 meV per atom above its competing phases of other formulas, which is within the functional's error, so it is taken as level with them, which narrows the chemical potentials' range or fixes them.", "With the Fermi level less than 0.79 eV below the conduction-band bottom its energy is below zero, so it would form until it had pushed the Fermi level back."]}, "run_times": {"this_property": ["Our DFT code, r²SCAN single point, 2 runs (12 atoms): 13 s (3×3×3 k-mesh) and 30 s (96 k-points) on 4 vCPUs (AMD EPYC).", "Our DFT code, r²SCAN single point with band energies (12 atoms, 3×3×3 k-mesh, bands at 80 k-points): 18 s on 16 vCPUs (AMD EPYC).", "Our DFT code, r²SCAN single point with band energies, 4 runs (12 atoms): from 15 s (3×3×3 k-mesh, bands at 8 k-points) to 34 s (60 k-points, bands at 4 k-points) on 4 vCPUs (AMD EPYC), summing to 85 s.", "Our DFT code, HSE06 single point with band energies (12 atoms, 3×3×3 k-mesh, bands at 3 k-points): 2.5 min on 16 vCPUs (AMD EPYC).", "Our DFT code, r²SCAN DFPT Γ-point phonons, permittivity and Born charges with their ground state (12 atoms, 36 k-points, 6×6×6 k-mesh for the density and further k-points of its own for the field's response): 3.6 min on 16 vCPUs (AMD EPYC).", "pydefect, finite-size charge corrections, 9 runs: 2 to 3 s each on 4 vCPUs (AMD EPYC), summing to 23 s.", "Its runs, timed or not, include those on the perfect crystal, and any on an element, but not those behind its hull of competing phases."]}}